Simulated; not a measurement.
{"formula": "WO(P2O7)", "space_group": "C2/m", "property": "point defect", "of": {"defect": "Nb on W's site"}, "method": {"name": "r²SCAN+rVV10 supercell at one k-point, searched from several starting structures in PBEsol, relaxed in VASP, given its energies by single points in our DFT code, corrected for its size, and set against HSE06's band edges", "program": "VASP 6.6.1 for the supercells' structures, with our DFT code for their energies, our DFT code for the band edges and the permittivity, and pydefect 0.10.1 for the correction", "known_error": "Twenty-four acceptors' levels were 0.26 eV from measured ones on average, and mostly too deep, and localised holes were up to 0.8 eV too deep; formation energies were 0.5 eV off for Schottky and Frenkel pairs, nearly all in halides, and a like calculation of neutral oxygen vacancies was 0.8 eV off. All those tests but the oxygen vacancies' had VASP's energies for the supercells, and not our DFT code's. The cells weren't relaxed again in our DFT code, which would usually change the energies only slightly. A capture's relaxation and emission peak are more sensitive to that."}, "notes": ["Charges from +1 to −1 were calculated, in a supercell of 88 atoms whose images lie 9.5 Å apart. There, at one mean-value k-point, away from Γ, VASP relaxed ten defect structures with PBEsol, and then, with r²SCAN+rVV10, the best at each charge that the defect held. A relaxation stops, often at its first step in the second functional, once it is predicted to gain under 4 meV more in the first or 8 meV in the second, and that gain is counted. One that runs out of steps may have up to 50 meV left. The size correction (after Kumagai and Oba) uses a static permittivity of 4.6 to 14.0 by axis.", "Where Nb has a partly filled d or f shell, its levels are less sure, since r²SCAN misplaces such a shell.", "Only the nearest neighbours are listed, so longer bonds may be left out. In such a compound of W, HSE06's gap may be too wide as well as too narrow, and the levels' depths err with it. The edges' error also passes into the formation energies of charged states, and of those with a shallow or localised carrier.", "The remaining notes are on the crystal's structure and ground state.", "The gap in r²SCAN+rVV10 is typically 20 to 30% too narrow, by our tests."], "structure": {"cell": {"a": 15.392, "b": 5.148, "c": 6.901, "beta": 102.55}, "sites": [["W", "4i", 0.0996, 0, 0.2943], ["P", "4i", 0.3365, 0, 0.9531], ["P", "4i", 0.3406, 0, 0.3866], ["O", "4i", 0.0126, 0, 0.7554], ["O", "4i", 0.2424, 0, 0.3611], ["O", "4i", 0.24, 0, 0.8814], ["O", "4i", 0.3733, 0, 0.1872], ["O", "8j", 0.112, 0.2648, 0.1089], ["O", "8j", 0.1142, 0.2621, 0.5012]], "relaxed_in": "r²SCAN+rVV10", "starting_structure": "a calculated one from the Materials Project"}, "values": {"host_band_gap_eV": 3.59, "stable_charges": [0, -1], "further_charges_may_be_stable": true, "transition_levels": [{"charges": "0/-1", "above_valence_band_eV": 1.64, "below_conduction_band_eV": 1.96, "kind": "hole localised at the defect"}], "formation_energy_with_fermi_level_at_valence_band_top_eV": {"+1": null, "0": 1.62, "-1": 3.26}, "formation_energy_with_fermi_level_in_mid_gap_eV": 1.47, "growth_for_these_energies": {"favours_the_defect": "most", "chemical_potentials_from_elements_at_0_K_eV": {"Nb": -8.8, "W": -6.8}, "in_equilibrium_with": ["O₂ gas at 1000 K and 1 bar", "solid P₂O₅ from the Materials Project", "solid Nb₅O₂(PO₄)₇"]}, "unpaired_electrons": {"0": 1, "-1": 0}, "capture_of_a_carrier": {"charge_before": 0, "captures": "electron", "zero_phonon_line_eV": 1.96, "relaxation_energy_eV": 1.45, "mean_phonon_energy_meV": 84, "huang_rhys_factor": 17.2, "classical_barrier_to_nonradiative_capture_eV": 0.04, "emission_peak_if_radiative_eV": null, "emission_width_at_300_K_eV": null}}, "ground_state": {"method": "r²SCAN+rVV10", "program": "our DFT code", "energy_above_hull_meV_per_atom": 0, "magnetic_order": "none"}, "notes_on_the_results": {"notes": ["Aligned by the mean electrostatic potential, HSE06's valence-band top lies 0.76 eV below r²SCAN+rVV10's, and its conduction-band bottom 0.41 eV above r²SCAN+rVV10's, whose gap is 2.42 eV with the supercell's settings. These values leave out spin–orbit coupling, which hardly changes the ground state's gap. Unless it is said below, a deep level stays put while those edges move, so its depth changes by that edge's shift.", "The formation energies and levels are from single points in our DFT code with r²SCAN+rVV10, at the same k-point, on the structures that VASP relaxed: the perfect cell's and the defect's at charges of +1, 0 and −1, and also as the trapped hole distorts it. The elements' energies are our DFT code's too, as the chemical potentials are. The structures, the spins, the orbitals that decide which states count and the relaxation that follows a capture are VASP's. So are r²SCAN's own gap and band edges above, and the energy by which the perfect crystal traps a carrier, which therefore compares only roughly with the energies here.", "At the level (0/−1) the hole is localised on a pair of O that were 3.01 Å apart. Its energy is taken from the orbital that it empties, in the distorted cell with that orbital filled, since r²SCAN would spread it out, and moves with the valence-band top from r²SCAN to HSE06. It isn't known whether the defect can turn positive, since no starting structure put a second hole into the first one's distortion.", "At a charge of −1, it has 5 O at 1.73 to 2.04 Å, where W had 5 O at 1.69 to 1.94 Å. At a charge of 0 the defect has the localised hole. It is shared by two O, which close from 3.01 to 2.36 Å and hold 57% and 29% of its orbital.", "At a charge of +1 it or the atoms near it can rearrange, but the best such structure that was found didn't come out stable: it has 6 O at 1.93 to 2.10 Å, where W had 5 O at 1.69 to 1.94 Å, and lies 0.3 Å off the site, and one O atom has moved 1.6 Å off its site, and two O have formed a bond of 1.48 Å.", "At a charge of 0 the defect can capture an electron from the conduction-band bottom, which frees 1.96 eV. The atoms then move, by 3.9 amu^½ Å in mass-weighted distance, and give 1.45 eV to phonons, so the emission peaks at 0.50 eV. Of that relaxation, 0.32 eV is the correction for the cell's size, mostly for the ions' polarisation beyond it. The motion and its forces are only those within the cell. By the forces that set off that motion, the phonons' mean energy is 84 meV, and so the Huang–Rhys factor is 17. That makes the band 0.82 eV wide at half its height in the cold, and 0.86 eV at 300 K. The two states' parabolas cross 0.04 eV up, which is the classical barrier to capture without light. Any error in HSE06's gap passes into these energies. Stiff modes rule the phonons' mean energy, so the Huang–Rhys factor is a lower bound. This isn't the light of a transition within Nb's own d or f shells, which wasn't calculated. By these energies so much of what the capture frees goes to phonons that it would hardly give light, so its peak and width are only for information. The electron is taken from its band's edge, though by this method it first traps itself in this crystal, by 0.41 eV, which would lower the zero-phonon line by as much. In our tests in GaN, this method's emission peaks were 0.15 to 0.9 eV too low.", "By this method a hole also traps itself in the perfect crystal, by 1.05 eV, so no more than the rest of its depth binds it to the defect.", "O₂ is taken as no richer than at 1000 K and 1 bar, and all else is at 0 K. With the Fermi level less than 0.33 eV below the conduction-band bottom its energy is below zero, so it would form until it had pushed the Fermi level back.", "With two or more holes, this defect may have a lower structure than the search found, since two O atoms can then bond, and not every pair was tried. So the values that this is likeliest to change aren't given, and the others are for the structures that were found."]}, "run_times": {"this_property": ["Our DFT code, r²SCAN single point (22 atoms, 48 k-points): 15 s on 4 vCPUs (AMD EPYC).", "Our DFT code, r²SCAN single point (22 atoms, 144 k-points): 9 s on 16 vCPUs (AMD EPYC).", "Our DFT code, r²SCAN single point with band energies, 2 runs (22 atoms, 48 k-points): 7 s (bands at 38 k-points) and 10 s (bands at 78 k-points) on 16 vCPUs (AMD EPYC).", "Our DFT code, HSE06 single point with band energies (22 atoms, 48 k-points, bands at 2 k-points): 2.2 min on 16 vCPUs (AMD EPYC).", "Our DFT code, r²SCAN single point with band energies (22 atoms, 100 k-points, bands at 4 k-points): 8 s on 16 vCPUs (AMD EPYC).", "Our DFT code, r²SCAN DFPT Γ-point phonons, permittivity and Born charges with their ground state (22 atoms, 72 k-points, further k-points of its own for the field's response): 71 s on 16 vCPUs (AMD EPYC).", "pydefect, finite-size charge corrections, 17 runs: 3 to 6 s each on 4 vCPUs (AMD EPYC), summing to 61 s.", "Our DFT code, r²SCAN+rVV10 single point, 5 runs (88 atoms, 1 k-point): from 18 s to 2.2 min (spin-polarised) on 4 vCPUs (Intel Xeon), summing to 5.0 min.", "Our DFT code, r²SCAN+rVV10 single point with band energies, 2 runs (22 atoms, 100 k-points): 24 s (bands at 4 k-points) and 29 s (bands at 14 k-points) on 4 vCPUs (Intel Xeon).", "Its runs, timed or not, include those on the perfect crystal, and any on an element, but not those behind its hull of competing phases."]}}